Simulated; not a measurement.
{"what": "the O 1s, Hf 4f and In 3d XPS lines at a defect", "defect": "a vacancy of O", "passivant": "2 H", "place": "0.2 Å into the amorphous HfO₂ from interface 1, amorphous InGa₃Zn₂O₈ under amorphous HfO₂", "stack": "amorphous HfO₂ on amorphous InGa₃Zn₂O₈", "series": ["XPS lines: the passivants of one O vacancy (at O113, a vacancy of O) in a stack of amorphous HfO₂ on amorphous InGa₃Zn₂O₈, by the passivant", "XPS lines: 2 H, at the vacancy that O113 leaves in a stack of amorphous HfO₂ on amorphous InGa₃Zn₂O₈, and in stacks made from the same glass, by the channel's share of In among In and Ga"], "model": "The clean cell has 260 atoms and is 11.0 × 11.0 Å in the plane. It repeats 14 Å of amorphous InGa₃Zn₂O₈ and 12 Å of amorphous HfO₂, with no vacuum. The periodic stack has 14 Å of amorphous InGa₃Zn₂O₈ and 12 Å of amorphous HfO₂, with two abrupt interfaces and no hydrogen. Both glasses were melted and quenched together, with walls to keep their cations from mixing, on the learned potential NEP89, and then annealed on the learned potential PET-MAD, while a restraint kept the layers from polarising along the normal. This one was chosen from 8 that r²SCAN relaxed, by their energies, gaps, built-in fields and odd coordinations. It was quenched as InGaZnO₄, and Ga then replaced half of the In, evenly in depth and on the sites with fewer neighbours. r²SCAN aged it by keeping whichever of 601 local disturbances lowered it, and relaxed its atoms and its period at a fixed area. The glass rearranged on that replacement, with atoms moving by up to 2.3 Å, so a site may have other neighbours than in the InGaZnO₄ stack. It is one model of many possible local structures.", "method": "XPS binding energies by ΔSCF in VASP 6.6.1, with plane waves to 420 eV and PAW potentials, in the screened hybrid HSE06, the meta-GGA r²SCAN and the GGA PBEsol, each self-consistent. A binding energy is the total energy with one core electron taken from one atom, less the ground state's, with the atoms held. The valence electrons relax about the hole. The hole is spherical and has no spin, and the other core electrons are frozen, so there are no multiplets, spin–orbit splittings, satellites or widths. The structures were relaxed beforehand in our DFT code's HSE06. The runs have the one k-point (¼, ¼, ¼). The electron leaves the cell, and the hole's periodic images are removed by this study's own solution of Komsa and Pasquarello's model, with the layers' calculated optical permittivities. That leaves a lone hole at its nearest interface, with the thick layer on each side going on for ever, and with any layer of under 8.5 Å between them as it is. No layer has free carriers. The defect has the lowest form that a search found near its site, from starts that were built by rule or proposed by learned potentials. It's named as it was built, and its bonds show what it became. Only a few of the added and near atoms have a hole. Most near ones were picked for a bond to an added atom or for the largest change of their potential in our DFT code, so they aren't typical. Each charge has the spin that a search for lower electronic states found in our DFT code, and keeps it with the hole. Of the charges that stayed at the defect, those given are up to three that HSE06 has lowest as the Fermi level crosses the upper half of the gap of amorphous InGa₃Zn₂O₈, with the one at its top, and the neutral one of a bare O vacancy. None under −4 was tried, and those over +4 only for some impurities and added protons. The defect's own images are removed by that model too, with static permittivities, and its cell is lined up with the clean stack at the far atoms. The PAW files are Ga_d, H, Hf_sv_GW, In_d, O and Zn. VASP's warning from BRMIX comes once, as a charged cell's run starts from neutral atoms' densities, and is harmless there. Where mixing didn't settle, a run went on by direct minimisation, and any error from FEXCP is that first try's.", "known_errors": "Against measurements, this study's HSE06 values (r²SCAN's at metals) were off on average by 0.32 eV (28.4%) in 55 shifts of atoms at interfaces or defects (with the right sign in 50 of the 51 of 0.3 eV or more), 0.33 eV (12.1%) in 16 shifts between layers (with the right sign in 16 of the 16 of 0.3 eV or more) and 0.42 eV (42% of a typical shift of 1 eV) in 38 lines counted from another element's or from a metal's Fermi level. Our marks are 25% with nine right signs in ten for each of the first two groups, and 0.5 eV for the third. By those, the first misses. Without GeO₂'s values, whose miss led us to change Ge's PAW file, the first group was 0.29 eV (26.6%) off, and the first misses. 49 more measured values have no calculated one. A measured peak's assignment to a bonding is itself often inferred, and some were measured on another shell, as Ga's and Ge's 3d. Of the shifts in the first two groups, O's 12 were 0.50 eV (32.1%) off; In's 2 were 0.20 eV (41%) off, too small. As a test of the frozen core, HSE06's shifts between gas molecules were set against all-electron ΔSCF in PySCF: O 1s was, on average over 15 shifts, 0.02 eV (1%) off; Hf 4f was, on average over 3 shifts, 0.29 eV (21%) too large; In 3d was, in one shift, within 0.01 eV (1%). In r²SCAN, a cell of twice the area moved six shifts in three clean stacks by up to 0.04 eV (4% of a shift of 1 eV), and a 4 × 4 mesh of k-points by up to 0.01. A shift between two layers includes this model's interface dipole. Its error can only be judged from the band offsets, which have the functional's own error too. Over this study's defects the size checks average 0.02, 0.03 and 0.07 eV at charges 0, ±1 and ±2 (about 9, 3 and 6% of the initial-state changes), though far-reaching forms have none. At ±3 and ±4, where few have one, the correction for the defect's images averages 0.4 eV (25%). No higher charge has one, so those are the least sure. ", "notes": ["With the defect in charge +4, the passivant has left the vacancy's neighbours, and bonds only to O91 and O97; 21 bonds beyond the defect's own atoms have formed or broken, so the changes include a rearrangement of the stack."], "conventions": "A shift is positive where the binding energy is higher, and counts from a layer's mean line in the clean stack: O 1s and In 3d from that of the amorphous InGa₃Zn₂O₈ and O 1s and Hf 4f from that of the amorphous HfO₂. A mean line is that of the layer's regular inner atoms, with their mean initial state and the mean screening of up to three of them. A shift's initial-state part is that of the core's Kohn–Sham level in the ground state, and its final-state part is the rest, which comes from how the hole is screened. Where both layers have an element, each atom's shift counts from the layer in which it lies. No shift between the two layers is given, since this model's interface dipole is probably far from a real stack's. Each binding energy is calculated as a difference from the same line in a gas, and put on an absolute scale by the measured O 1s at 539.9 eV in H₂O (as given in Huang, J. Chem. Theory Comput., 20, 7990, 2024). A shift uses no measured value. The valence edge of amorphous InGa₃Zn₂O₈ is its bulk's, at the layer's middle in the clean stack, in each functional's own bands, and a crystal's includes spin–orbit coupling. Its distance from this cell's last filled level is our DFT code's, with r²SCAN's for PBEsol. A measurement from the Fermi level is higher by that level's height over the edge. An IAO charge is an atom's charge in our DFT code's intrinsic atomic orbitals, in HSE06, without the hole. Atoms keep their numbers in the clean stack. A depth counts from the plane that divides two layers, which an interface's own atoms can lie on either side of. Interface 1 is amorphous InGa₃Zn₂O₈ under amorphous HfO₂. Interface 2 is amorphous InGa₃Zn₂O₈ over amorphous HfO₂. Added atoms follow the last. A change is an atom's binding energy with the defect, less its own in the clean stack. Places in Å count from the defect's centre, with z across the layers. In the model of the images the defect is three Gaussian charges of either sign, at that centre and 4 Å above and below it, which add up to its own and are fitted to the far atoms' levels.", "mean_lines_of_the_clean_stack": [{"line": "In 3d", "layer": "amorphous InGa₃Zn₂O₈", "inner_atoms": 5, "of_which_a_hole_counts_in_the_mean": 3, "shift_eV": "the zero", "In 3d binding energy from the valence edge of amorphous InGa₃Zn₂O₈, less that of gaseous InCl₃ from the vacuum, eV": {"HSE06": -11.18, "r²SCAN": -10.41, "PBEsol": -10.19}, "standard_deviation_of_their_initial_state_shifts_in_PBEsol_eV": 0.11, "slope_of_the_layer's_initial_state_shifts_along_z_in_PBEsol_eV_per_nm": 0.4, "part of the line that is screening by the other layers, in the continuum model, eV": -0.01}, {"line": "O 1s", "layer": "amorphous InGa₃Zn₂O₈", "inner_atoms": 45, "of_which_a_hole_counts_in_the_mean": 3, "shift_eV": "the zero", "O 1s binding energy from the valence edge of amorphous InGa₃Zn₂O₈, eV": {"HSE06": 528.02, "r²SCAN": 528.84, "PBEsol": 529.15}, "standard_deviation_of_their_initial_state_shifts_in_PBEsol_eV": 0.37, "slope_of_the_layer's_initial_state_shifts_along_z_in_PBEsol_eV_per_nm": 0.4, "part of the line that is screening by the other layers, in the continuum model, eV": -0.01}, {"line": "Hf 4f", "layer": "amorphous HfO₂", "inner_atoms": 20, "of_which_a_hole_counts_in_the_mean": 3, "shift_eV": "the zero", "Hf 4f binding energy on a scale that puts the mean O 1s line of the amorphous HfO₂ at 531 eV, less that of gaseous HfF₄ from the vacuum, eV": {"HSE06": -7.89, "r²SCAN": -7.83, "PBEsol": -7.97}, "standard_deviation_of_their_initial_state_shifts_in_PBEsol_eV": 0.17, "slope_of_the_layer's_initial_state_shifts_along_z_in_PBEsol_eV_per_nm": 0.06, "part of the line that is screening by the other layers, in the continuum model, eV": 0.01}, {"line": "O 1s", "layer": "amorphous HfO₂", "inner_atoms": 43, "of_which_a_hole_counts_in_the_mean": 3, "shift_eV": "the zero", "standard_deviation_of_their_initial_state_shifts_in_PBEsol_eV": 0.21, "slope_of_the_layer's_initial_state_shifts_along_z_in_PBEsol_eV_per_nm": 0.06, "part of the line that is screening by the other layers, in the continuum model, eV": 0.01}], "the_same_atoms_in_the_clean_stack": [{"atom": "O91", "place": "0.3 Å into the amorphous InGa₃Zn₂O₈ from interface 1", "bonds_angstrom": {"Hf147": 1.957, "Hf144": 2.139, "Ga2": 2.298, "In23": 2.444}, "iao_charge": -0.76, "O 1s shift, eV": {"HSE06": -0.98, "r²SCAN": -0.95, "PBEsol": -0.9}, "parts_of_PBEsol's_shift_eV": {"initial_state": -0.9, "final_state": 0.0}}, {"atom": "O97", "place": "3.4 Å into the amorphous HfO₂ from interface 1", "bonds_angstrom": {"Hf163": 2.107, "Hf172": 2.19, "Hf179": 2.205, "Hf178": 2.209}, "iao_charge": -0.77, "O 1s shift, eV": {"HSE06": 0.12, "r²SCAN": 0.07, "PBEsol": 0.1}, "parts_of_PBEsol's_shift_eV": {"initial_state": 0.05, "final_state": 0.05}}, {"atom": "Hf144", "place": "0.2 Å into the amorphous HfO₂ from interface 1", "bonds_angstrom": {"O113": 2.034, "O237": 2.05, "O128": 2.059, "O91": 2.139, "O193": 2.145, "O212": 2.206, "O195": 2.276}, "iao_charge": 1.48, "Hf 4f shift, eV": {"HSE06": -0.48, "r²SCAN": -0.45, "PBEsol": -0.47}, "parts_of_PBEsol's_shift_eV": {"initial_state": -0.49, "final_state": 0.02}}, {"atom": "In23", "place": "1.6 Å into the amorphous InGa₃Zn₂O₈ from interface 1", "bonds_angstrom": {"O259": 2.135, "O113": 2.143, "O114": 2.229, "O90": 2.234, "O212": 2.31, "O196": 2.369, "O91": 2.444}, "iao_charge": 1.18, "In 3d shift, eV": {"HSE06": 0.03, "r²SCAN": 0.05, "PBEsol": -0.01}, "parts_of_PBEsol's_shift_eV": {"initial_state": 0.08, "final_state": -0.09}}], "with_the_defect": [{"charge": "+4", "net_spin_moment_mu_B": 0, "Fermi levels at which our DFT code's HSE06 has it lowest of the charges that stayed at the defect, in eV over the valence edge of amorphous InGa₃Zn₂O₈ where that layer comes nearest, in a gap of 2.86 eV": [0.0, 2.86], "place": "1.0 Å into the amorphous HfO₂ from interface 1", "new_bonds_angstrom": {"In23–O79": 2.36, "Zn51–O95": 2.22, "Zn60–O213": 2.19, "O64–Hf173": 2.13, "O73–Hf164": 2.55, "O76–Hf161": 2.6, "O89–Hf174": 2.62, "O91–H261": 0.97, "O97–H262": 1.0, "Hf166–O184": 2.74, "Hf171–O255": 2.39, "Hf172–O201": 2.19, "Hf178–O242": 2.16}, "broken_bonds_angstrom": {"Ga2–O91": 2.62, "Ga8–O211": 2.49, "In23–O91": 2.98, "Zn51–O196": 3.04, "Zn60–O109": 2.64, "O64–Hf180": 2.99, "O89–Hf173": 3.28, "O97–Hf178": 3.45, "O114–Hf161": 3.51, "Hf164–O201": 3.44, "Hf171–O182": 2.92, "Hf172–O242": 3.77, "Hf176–O221": 3.13, "Hf179–O193": 4.17}, "atoms_with_a_hole": [{"atom": "O91", "which": "bonded to the added H", "place": "0.1 Å into the amorphous InGa₃Zn₂O₈ from interface 1", "bonds_angstrom": {"H261": 0.973, "Hf147": 2.145, "Hf144": 2.176}, "bond_angles_degrees": [99, 99, 140], "iao_charge": -0.76, "O 1s shift, eV": {"HSE06": 1.53, "r²SCAN": 1.53, "PBEsol": 1.37}, "parts_of_PBEsol's_shift_eV": {"initial_state": 0.59, "final_state": 0.78}, "change_eV": {"HSE06": 2.52, "r²SCAN": 2.48, "PBEsol": 2.27}, "parts_of_PBEsol's_change_eV": {"initial_state": 1.49, "final_state": 0.78}}, {"atom": "O97", "which": "bonded to the added H", "place": "3.3 Å into the amorphous HfO₂ from interface 1", "bonds_angstrom": {"H262": 0.997, "Hf172": 2.169, "Hf163": 2.205, "Hf179": 2.313}, "iao_charge": -0.74, "O 1s shift, eV": {"HSE06": 1.95, "r²SCAN": 1.9, "PBEsol": 1.76}, "parts_of_PBEsol's_shift_eV": {"initial_state": 1.18, "final_state": 0.58}, "change_eV": {"HSE06": 1.84, "r²SCAN": 1.83, "PBEsol": 1.66}, "parts_of_PBEsol's_change_eV": {"initial_state": 1.13, "final_state": 0.53}}, {"atom": "Hf144", "which": "2.0 Å from the defect's centre", "place": "at interface 1", "bonds_angstrom": {"O237": 1.982, "O193": 1.998, "O128": 2.01, "O212": 2.089, "O91": 2.176, "O195": 2.221}, "iao_charge": 1.54, "Hf 4f shift, eV": {"HSE06": 0.46, "r²SCAN": 0.43, "PBEsol": 0.36}, "parts_of_PBEsol's_shift_eV": {"initial_state": 0.26, "final_state": 0.1}, "change_eV": {"HSE06": 0.94, "r²SCAN": 0.88, "PBEsol": 0.83}, "parts_of_PBEsol's_change_eV": {"initial_state": 0.75, "final_state": 0.08}}, {"atom": "In23", "which": "3.6 Å from the defect's centre", "place": "2.4 Å into the amorphous InGa₃Zn₂O₈ from interface 1", "bonds_angstrom": {"O90": 2.051, "O114": 2.069, "O196": 2.162, "O212": 2.234, "O259": 2.314, "O79": 2.355}, "iao_charge": 1.2, "In 3d shift, eV": {"HSE06": 0.47, "r²SCAN": 0.46, "PBEsol": 0.43}, "parts_of_PBEsol's_shift_eV": {"initial_state": 0.47, "final_state": -0.04}, "change_eV": {"HSE06": 0.44, "r²SCAN": 0.41, "PBEsol": 0.44}, "parts_of_PBEsol's_change_eV": {"initial_state": 0.39, "final_state": 0.05}}], "near_atoms_angstrom": {"O91": [0.92, -0.13, -1.13], "H262": [-0.24, -0.39, 1.58], "O242": [-0.96, -1.35, 0.61], "H261": [1.77, 0.15, -0.76], "Hf144": [-0.17, 1.74, -0.94], "O97": [0.21, 0.08, 2.33], "O128": [1.05, 2.0, 0.63], "Hf147": [0.87, -2.15, -0.41], "O193": [-2.04, 1.37, -0.34], "O89": [2.24, -1.31, 0.87], "Hf178": [-2.79, -0.2, 0.66], "O212": [-0.41, 1.36, -2.98], "O88": [-2.44, 0.41, 2.49], "O195": [1.71, 2.43, -1.9], "In23": [-0.94, -0.77, -3.37], "Hf172": [2.08, -0.92, 2.8], "O130": [3.64, 1.19, -0.2], "O114": [-2.74, -1.18, -2.44], "Ga2": [1.6, 1.09, -3.35], "Hf163": [-0.99, -0.43, 4.11], "O78": [3.2, 0.23, -2.87]}, "PBEsol's initial-state changes of the near atoms' lines, with no hole, eV": {"O91 1s": 1.49, "O242 1s": 0.51, "Hf144 4f": 0.75, "O97 1s": 1.13, "O128 1s": 0.53, "Hf147 4f": 0.79, "O193 1s": 0.83, "O89 1s": 0.49, "Hf178 4f": 0.52, "O212 1s": 0.84, "O88 1s": 0.86, "O195 1s": 0.38, "In23 3d": 0.39, "Hf172 4f": 0.27, "O130 1s": 0.36, "O114 1s": 0.25, "Ga2 2p": 0.54, "Hf163 4f": 0.73, "O78 1s": 0.25}}], "agreement_of_the_functionals_on_the_changes": {"margin": 0.1, "all methods": {"on_each_atom's_sign": {"agree": 4, "disagree": 0}, "on_each_pair's_order": {"agree": 6, "disagree": 0}}, "r²SCAN against HSE06": {"on_each_atom's_sign": {"agree": 4, "disagree": 0}, "on_each_pair's_order": {"agree": 6, "disagree": 0}, "mean_difference": -0.035, "mean_absolute_difference_as_percent_of_the_mean_size": 2.4, "mean_absolute_difference_in_changes_between_atoms_as_percent_of_their_mean_size": 2.2}, "PBEsol against HSE06": {"on_each_atom's_sign": {"agree": 4, "disagree": 0}, "on_each_pair's_order": {"agree": 6, "disagree": 0}, "mean_difference": -0.135, "mean_absolute_difference_as_percent_of_the_mean_size": 9.4, "mean_absolute_difference_in_changes_between_atoms_as_percent_of_their_mean_size": 11.5}}, "median minutes for one hole on 32 CPUs, with each functional starting from the last one's orbitals": {"PBEsol": 10.6, "r²SCAN": 8.8, "HSE06": 97.7}, "run_times": ["single points of the ground state in VASP, in PBEsol, then r²SCAN, then HSE06, 2 runs (260 to 261 atoms): 8,331 to 9,254 s each on 32 vCPUs (AMD EPYC).", "single points with a core hole in VASP, in PBEsol, then r²SCAN, then HSE06, 20 runs (260 to 261 atoms): 5,247 to 20,241 s each on 32 vCPUs (AMD EPYC, Intel Xeon)."]}